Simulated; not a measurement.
{"title": "A matched pair for the selective deposition of HfO₂: HfCp(NMe₂)₃, with no inhibitor, on W(110) and on SiO₂", "precursor": "HfCp(NMe₂)₃ [(cyclopentadienyl)tris(dimethylamido)hafnium]", "series": ["Selective deposition: HfCp(NMe₂)₃ [(cyclopentadienyl)tris(dimethylamido)hafnium], with no inhibitor, on two surfaces. The first is each member in turn, and the second is amorphous SiO₂ with 4.1 OH per nm²", "Selective deposition: each precursor, with no inhibitor, on two surfaces. The first is bare W(110), and the second is amorphous SiO₂ with 4.1 OH per nm²"], "method": "Plane-wave PAW DFT, on periodic slabs. Learned potentials quenched any glass and proposed the poses and paths, and r²SCAN+rVV10 refined the lowest, so it gives the structures, bond lengths and charges. The other functionals' energies are single points on those structures, with hybrids only where the slab has a gap. A lower pose or path may exist, and only a few sorts of first reaction were searched.", "known_errors": "Such calculations failed our test of whether they predict a measured selectivity. A kinetic rule, which we fixed beforehand, turned their energies into a call of growth on one surface, on the other, or with no selectivity. It was right for 22 of 50 published cases (44%), where always saying “no selectivity” is right for 25. Of the 25 selective cases it got 6 and had 3 backwards, and it called 9 of the other 25 selective. Where all the functionals agreed it was right for 19 of 38. On 24 further cases it got 11, as does that same guess. This tests the slabs, the energies and that rule together, and says nothing of any one energy's accuracy. The simpler comparisons of rates that are given here weren't tested themselves, and neither they nor the methods' agreement should be read as a forecast of whether or where a film grows. Each surface is one small, ideal patch, which is taken to stay as it is. A rate is that of the most reactive site that was found, however scarce, so a face with few such sites can seem as reactive as one with many. Steps, grain boundaries, dirt, later reactions, the precursor's decomposition in the gas and the growth of nuclei are left out, so a ratio of first steps' rates isn't a film's selectivity. This method's transition states missed our check against measurements: r²SCAN+rVV10 put 18 of 19, mostly of small molecules on silicon and metals, lower against the gas than experiments do, and was off by 0.38 eV on average (76% of their mean size, or 3.7 decades in a rate at 250 °C), and rev-vdW-DF2 by 0.30 eV (59%). A second check judged r²SCAN+rVV10's mean errors by pass marks that we fixed beforehand. Its measurements are mostly of small molecules, and its desorptions mostly of weakly bound ones, near 200 K. The 55 free-energy barriers to desorption from metals were 22% off, mostly too high, which passes, but is no better than guessing one value for all (rev-vdW-DF2 was 30% off, mostly too low, and misses). Without Au and Ag r²SCAN+rVV10's error is 32%, which would miss. The 31 on bare oxides and graphite were 18% off, which passes (rev-vdW-DF2 was 29% off, and misses). The 20 prefactors of desorption were 1.5 decades off, mostly too high, which only just passes, but is no better than guessing one value for all. The 16 free-energy barriers to a first reaction on metals were 26% off, mostly too low, which misses (rev-vdW-DF2 was 26% off, mostly too low, and misses). The 14 free-energy barriers to a layer's decomposition on metals were 51% off, mostly too high, which misses, and is no better than guessing one value for all (rev-vdW-DF2 was 50% off, and misses). The worst was four times too high, in a perfect layer that left its fragments no free site, and 3 more layers gave no value. The 10 chances that a precursor reacts at a collision were 4.2 decades off, too high in 8, which misses, and is no better than guessing one value for all (rev-vdW-DF2 was 4.0 decades off, too high in 8, and misses). About half of those references are our estimates from the dose that saturates a face, whereas the calculation is for its best site. The 12 chances that H₂ or CH₄ reacts at a collision with a metal were 1.6 decades off, too high in 12, which passes (rev-vdW-DF2 was 1.0 decades off, too high in 10, and passes). The 43 full layers' densities were 27% off, which misses. On metals the outcome was right for 42 of 43 molecules that react on heating, and 18 of 27 that leave whole, which misses. Another 5 of its slowest cases hadn't ended. No rate was checked for a precursor of Mo, Ru or Hf, on a native oxide, or for any precursor on a layer. The SiO₂ slab isn't in its lowest form. The values here count from the slab as it was prepared, unless they say otherwise.", "definitions": "Energies are electronic ones, in eV, with no zero-point term. A binding energy, a top and a reaction energy count from the surface and the molecule apart, and are negative where they lie lower. A reaction's top is its highest saddle, or what stands in for one, and its products may lie higher still. Its barrier is that top above the whole molecule's bound state, as it's given. No barrier was searched between that state and the gas or a path's start, so the desorption barrier is taken as the binding's size. A reaction's values are those of the site where its path was followed, and its product may lie lower at another. A table of the fastest reaction's rates takes each method's own fastest at each temperature. A star marks what is bound to the surface, and ·H a molecule or ligand that has taken up a hydrogen.", "rates": {"about": "Rates are by transition-state theory, from each named method's energies on r²SCAN+rVV10's structures, with a value for each temperature. The spread is the range of the methods' logarithms. rev-vdW-DF2 and optB88-vdW are close kin, so their agreement shows little. Gases are ideal, with their translation, rigid rotation, symmetry number and spin. Calculated vibrations are r²SCAN+rVV10's harmonic ones, of the whole molecule and of the surface's light atoms that it engages. A small imaginary one counts as real, and any under 50 cm⁻¹ is raised to that. Estimated vibrations come from a rule of ours, which turns a gas's rigid motions into soft vibrations and is fitted to calculated ones, so their prefactors are only typical ones. On 919 calculated states, most of them outside that fit, it misses the free energy's thermal part by 12% on average (about 13-fold in a rate at 280 °C), and by far more with bulky ligands, so it's shifted to match a like calculated state where there is one. Every site is taken to cover 0.2 nm², to match the calculated one, to ignore its neighbours and to trap each molecule that strikes it while it's empty. Desorption follows from that by detailed balance. “At once” marks a constant over kT/h, about 10¹³ s⁻¹, where this theory fails and no spread is given. A reaction's rate is how fast an unreacted site is converted for good, if that were its only reaction. A product can fall back until its by-product leaves, or until a further step uses it up, which is assumed to take a second. Only the time that a site spends unreacted is counted, so a rate can exceed that step's. An H atom that splits off an arriving molecule on a metal is assumed not to return. The rate includes the wait for a molecule, so it can't exceed the collisions, and methods that all reach that limit may still differ on the barrier. Tunnelling, other conformers and a weakly bound molecule's free gliding are left out, so the spread isn't the whole error. These are single steps on an ideal face, and not rates of growth.", "celsius": [150, 250, 350], "pressures_Pa": {"precursor": 10}}, "surfaces": {"W(110)": {"is": "bare W(110)", "work_function_eV": {"r²SCAN+rVV10": 4.99}}, "SiO₂": {"is": "amorphous SiO₂ with 4.1 OH per nm²", "note": "This is one patch of 1.5 nm² of one glass, whose sites differ from each other and from other patches'. It has strained small rings, and hollows about 5 Å deep.", "slab's_band_edges_from_the_vacuum_eV": {"r²SCAN+rVV10": {"highest_filled": -8.15, "lowest_empty": -1.93}, "HSE06-D3(BJ)": {"highest_filled": -9.09, "lowest_empty": -1.75}}}}, "precursor_on_the_clean_surfaces": {"W(110)": {"cell": "1.13 nm², 64 atoms before the gas, 3×3 k-points and 510 eV", "doubts": ["Some of these results are doubtful; see the notes after them."], "whole_molecule": {"held_by": "3 bonds between its Hf and the face's W, 7 bonds between its C and the face's W and 2 bonds between its N and the face's W", "shortest_distances_Å": {"its Hf to the face's W": 2.91, "its C to the face's W": 2.22, "its N to the face's W": 2.3}, "its_most_stretched_bond": "Hf–C, by 90%", "bader_charge_of_the_bound_molecule_e": -1.34, "binding_energy_eV": {"r²SCAN+rVV10": -4.46, "rev-vdW-DF2": -3.85, "optB88-vdW": -3.6, "spread": "0.86 eV (19%)"}, "vibrations": "calculated", "desorption": {"log10_prefactor_per_second_at_250_C": 22.3, "log10_rate_constant_per_second": {"r²SCAN+rVV10": [-31.5, -21.2, -14.2], "rev-vdW-DF2": [-24.2, -15.3, -9.3], "optB88-vdW": [-21.2, -12.9, -7.2], "spread": [10.3, 8.3, 7.0]}}}, "fastest_reaction_by_r²SCAN+rVV10_at_250_C": {"equation": "HfCp(NMe₂)₃ → C₁₁H₂₂HfN₃* + H*, by C–H scission", "doubts": ["Its top is the highest structure on the lowest way through all that DFT's search calculated, and may be no true saddle.", "Some of these results are doubtful; see the notes after them."], "sort": "scission of one of its C–H bonds", "lengths_at_its_top_Å": {"C–H, parting": 1.48}, "bader_charge_of_the_gas's_atoms_at_its_end_e": -2.16, "barrier_eV": {"r²SCAN+rVV10": 0.51, "rev-vdW-DF2": 0.52, "optB88-vdW": 0.62, "spread": "0.11 eV (22%)"}, "vibrations": "calculated", "log10_prefactor_per_second_at_250_C": 12.9, "notes_on_the_results": {"doubts": ["An approximate top stands in for its transition state, so its rate is rough.", "On its path the molecule comes near its periodic image, so the values include that contact."]}}, "log10_rate_of_the_fastest_reaction_per_site_per_second": {"r²SCAN+rVV10": [4.1, 4.1, 4.0], "rev-vdW-DF2": [4.1, 4.1, 4.0], "optB88-vdW": [4.1, 4.1, 4.0], "spread": [0.0, 0.0, 0.0]}, "other_reactions": [{"equation": "HfCp(NMe₂)₃ → Hf(C₅H₅)(NMe₂)₂* + NMe₂*", "doubts": ["Some of these results are doubtful; see the notes after them."], "notes_on_the_results": {"doubts": ["On its path the molecule comes near its periodic image, so the values include that contact.", "Its reaction energy is that of a lower form of the product, to which no way was calculated."]}}, {"equation": "HfCp(NMe₂)₃ → Hf(NMe₂)₃* + C₅H₅*", "no_result": "DFT followed it, but its top, its product or its rate was unsound, so its values are left out. As calculated it wasn't clearly faster than those that are given, though it might be."}], "notes_on_the_results": {"doubts": ["The bound molecule comes within 2.2 Å of its periodic image, so its energy includes that contact.", "The bound molecule has a bond far longer than in the gas (Hf–C, by 90%), so it's only loosely called whole. Its binding, and the barriers that count from it, are those of a molecule that has already opened or partly come apart."]}}, "SiO₂": {"cell": "1.45 nm², 101 atoms before the gas, 1×1 k-points and 540 eV", "doubts": ["Some of these results are doubtful; see the notes after them."], "whole_molecule": {"held_by": "1 hydrogen bond between its N and the face's H", "shortest_distances_Å": {"its N to the face's H": 1.6}, "its_most_stretched_bond": "Hf–N, by 5%", "bader_charge_of_the_bound_molecule_e": 0.15, "binding_energy_eV": {"r²SCAN+rVV10": -1.3, "rev-vdW-DF2": -1.15, "optB88-vdW": -1.51, "HSE06-D3(BJ)": -1.37, "ωB97M-V": -1.32, "spread": "0.36 eV (28%)"}, "vibrations": "calculated", "desorption": {"log10_prefactor_per_second_at_250_C": 20.6, "log10_rate_constant_per_second": {"r²SCAN+rVV10": [6.2, 9.0, 10.9], "rev-vdW-DF2": [8.0, 10.4, 12.0], "optB88-vdW": [3.7, 6.9, 9.1], "HSE06-D3(BJ)": [5.4, 8.3, 10.3], "ωB97M-V": [6.0, 8.8, 10.7], "spread": [4.3, 3.5, 2.9]}}}, "fastest_reaction_by_r²SCAN+rVV10_at_250_C": {"equation": "O–H* + HfCp(NMe₂)₃ → O–Hf(C₅H₅)(NMe₂)₂* + HNMe₂", "sort": "exchange of its NMe₂ with the face's O–H", "lengths_at_its_top_Å": {"O–H, parting": 1.85, "H–N, forming": 1.02, "Hf–O, forming": 2.92}, "barrier_eV": "Its top lies below the bound state that is given.", "reaction_energy_with_the_by_product_in_the_gas_eV": {"r²SCAN+rVV10": -1.74, "rev-vdW-DF2": -1.66, "optB88-vdW": -1.95, "HSE06-D3(BJ)": -1.9, "ωB97M-V": -1.85, "spread": "0.29 eV (17%)"}, "desorption_barrier_of_the_by_product_eV": {"r²SCAN+rVV10": 0.58, "rev-vdW-DF2": 0.46, "optB88-vdW": 0.57, "HSE06-D3(BJ)": 0.44, "ωB97M-V": 0.62, "spread": "0.18 eV (31%)"}, "vibrations": "calculated"}, "log10_rate_of_the_fastest_reaction_per_site_per_second": {"r²SCAN+rVV10": [4.1, 4.1, 4.0], "rev-vdW-DF2": [4.1, 4.1, 4.0], "optB88-vdW": [4.1, 4.1, 4.0], "HSE06-D3(BJ)": [4.1, 4.1, 4.0], "ωB97M-V": [4.1, 4.1, 4.0], "spread": [0.0, 0.0, 0.0]}, "other_reactions": [{"equation": "O–H* + HfCp(NMe₂)₃ → O–Hf(NMe₂)₃* + CpH", "doubts": ["Some of these results are doubtful; see the notes after them."], "r²SCAN+rVV10": {"reaction_energy_with_the_by_product_in_the_gas_eV": -0.67}, "notes_on_the_results": {"doubts": ["Another proposed path, which might be lower, came to nothing in DFT."]}}], "notes_on_the_results": {"doubts": ["One of its paths starts from a minimum at about -1.8 eV in r²SCAN+rVV10, which lies below the bound molecule but wasn't counted as whole. A molecule that settles there is held more firmly, and may face higher barriers, than is given."]}}}, "comparison": {"about": "These are calculated steps on ideal slabs, and no forecast of whether or where a film grows, even where the methods agree. A rule that we built on such steps called 22 of 50 published cases of selective deposition rightly (44%), where always saying “no selectivity” gets 25. What follows comes from the same states as the rates above. The precursor's uptake is how often an empty site gains it for at least a second. Where the bound molecule stays that long, every collision is assumed to count, less any that a calculated saddle before that state turns back. Otherwise it's the collisions times the chance of its likeliest reaction that leaves its central atom there. It has a range where a product can fall back or carry that atom off, or where the whole molecule, if it ignored its neighbours, would fill most sites but leaves within a second, as the further step that uses that state up takes a second or no time. Where r²SCAN+rVV10 has a by-product leave within that second, its calculated exit is the further step, and gives no range.", "log10_of_the_precursor's_uptake_on_W(110)_over_that_on_SiO₂": {"r²SCAN+rVV10": [0.0, 0.0, 0.0], "rev-vdW-DF2": [0.0, 0.0, 0.0], "optB88-vdW": [0.0, 0.0, 0.0], "spread": [0.0, 0.0, 0.0]}, "at_250_C": "By r²SCAN+rVV10, on W(110) the precursor binds by 4.5 eV and stays, and is assumed to be taken up at every collision, which is an upper limit, as any barrier on its way in is left out. On W(110) its bound state already has a bond far longer than in the gas, and so is partly reacted. On SiO₂ the precursor is taken up by reacting (O–H* + HfCp(NMe₂)₃ → O–Hf(C₅H₅)(NMe₂)₂* + HNMe₂), at about 10^4 s⁻¹. Its calculated uptake is within tenfold on the two by all 3 methods. It's over 1 s⁻¹ on both by all 3 methods."}, "run_times": {"about": "Measured hours of all the calculations that this pair draws on, most of which other records share. A card is a GPU.", "programs": ["dft", "dft", "PET-MAD-S 1.6.0", "dft-python", "simple-dftd3 1.7"], "r²SCAN+rVV10": {"core_hours": 806.73, "card_hours": 0.39}, "rev-vdW-DF2": {"core_hours": 35.93}, "optB88-vdW": {"core_hours": 37.7}, "HSE06-D3(BJ)": {"core_hours": 2.48, "card_hours": 0.08}, "ωB97M-V": {"core_hours": 16.42, "card_hours": 0.17}, "searches, and other runs": {"core_hours": 160.6, "card_hours": 0.08}}}